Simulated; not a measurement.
{"formula": "CaAu3Sb2", "space_group": "Immm", "property": "Mössbauer parameters", "of": {"nucleus": "197Au"}, "method": {"name": "r²SCAN", "program": "dft", "known_error": "Those of linear gold(I) were 11 to 38% too small, and those of square-planar gold(III) up to 1.9 mm/s off, most of all where the measured one is near zero."}, "notes": ["Spin–orbit coupling is left out, which can move the gradients at and beside Au and Sb. In our tests it moved some heavy elements' by next to nothing, and Bi's in Bi₂Se₃ by over half.", "The line was fitted to shifts from −1.47 to +2.45 mm/s, so one outside that range may be further off."], "structure": {"cell": {"a": 5.051, "b": 7.429, "c": 14.718}, "sites": [["Ca", "4i", 0, 0, 0.1367], ["Au", "4g", 0, 0.3131, 0], ["Au", "8l", 0, 0.2173, 0.3095], ["Sb", "4h", 0, 0.3038, 0.5], ["Sb", "4j", 0.5, 0, 0.3182]], "relaxed_in": "r²SCAN", "starting_structure": "a calculated one from the Alexandria database"}, "values": {"sites": {"Au1": {"isomer_shift_mm_per_s": null, "quadrupole_splitting_mm_per_s": 1.75, "Vzz_1e21_V_per_m2": 16.2, "asymmetry": 0.3, "Vzz_axis": "along c"}, "Au2": {"isomer_shift_mm_per_s": null, "quadrupole_splitting_mm_per_s": -0.53, "Vzz_1e21_V_per_m2": -4.96, "asymmetry": 0.2, "Vzz_axis": "towards a neighbouring Sb"}}}, "ground_state": {"method": "r²SCAN", "program": "dft", "energy_above_hull_meV_per_atom": 75, "magnetic_order": "none"}, "notes_on_the_results": {"notes": ["The parameters are for atoms at rest. Velocities are for the γ ray of 77.3 keV. The splitting has the sign of eQVzz, for the ground level's tabulated quadrupole moment Q of +547 mb (Stone, IAEA, INDC(NDS)-0833, 2021). A site's number counts its element's sites in the structure's order.", "At Au1 the isomer shift comes out as +3.27 mm/s.", "At Au2 the isomer shift comes out as +2.17 mm/s.", "By Löwdin's projections in the DFT code, Au1's d orbitals hold 9.69 electrons, and dxy + dx²−y² − (dxz + dyz)/2 − dz² is −0.03, with z along the axis of Vzz; Au2's d orbitals hold 9.72 electrons, and dxy + dx²−y² − (dxz + dyz)/2 − dz² is +0.01, with z along the axis of Vzz. These counts move charge from anions to cations, so they compare only between sites with like neighbours, and to about 0.03 electron. A positive imbalance makes Vzz more positive, but uneven p orbitals, which aren't counted, often outweigh it.", "The isomer shift is against a source in Pt, from the density at the nucleus by a straight line that is fitted to the measured shifts of 12 sites. It misses those by nearly a fifth of their range, so the shift isn't given as a value."]}, "run_times": {"this_property": ["r²SCAN single point with electric field gradients (12 atoms, 648 k-points): 92 s on 4 vCPUs (Intel Xeon).", "r²SCAN single point with electric field gradients on a coarser k-mesh as a check (12 atoms, 320 k-points): 44 s on 4 vCPUs (Intel Xeon).", "r²SCAN single point (12 atoms, 320 k-points): 16 s on 16 vCPUs (AMD EPYC).", "Together these used 13 vCPU-minutes."]}}